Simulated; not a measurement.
{"formula": "Na2TlSb", "space_group": "Fm-3m", "property": "Mössbauer parameters", "of": {"nucleus": "121Sb"}, "method": {"name": "r²SCAN+rVV10", "program": "dft", "known_error": "In our tests its isomer shifts missed 16 measured ones by 0.5 mm/s on average, and its quadrupole couplings missed 83 measured ones of various elements, three of them Sb's, by 10% in the median."}, "notes": ["The parameters are for atoms at rest. Velocities are for the γ ray of 37.13 keV.", "The isomer shift is against InSb, from the density at the nucleus by a straight line that is fitted to the measured shifts of 16 sites. In our tests that line put InSb itself at +0.47 mm/s, and not at zero. How well it ranks similar crystals hasn't been tested.", "The values leave out spin–orbit coupling.", "The remaining notes are on the crystal's structure and ground state.", "The ground state's two gaps alone don't show whether spin–orbit coupling has inverted the bands.", "Without spin–orbit coupling, a narrow gap in r²SCAN+rVV10 of a compound of Sb, Te, Hg or Tl can be too wide as well as too narrow.", "With spin–orbit coupling a gap in r²SCAN+rVV10 is usually too narrow, unless the bands are inverted, so it needn't be nearer the real one than the gap without."], "structure": {"cell": {"a": 7.487}, "sites": [["Na", "8c", 0.25, 0.25, 0.25], ["Tl", "4a", 0, 0, 0], ["Sb", "4b", 0.5, 0.5, 0.5]], "relaxed_in": "r²SCAN+rVV10", "starting_structure": "a calculated one from the Materials Project"}, "values": {"sites": {"Sb": {"isomer_shift_mm_per_s": 0.16, "quadrupole_coupling_mm_per_s": 0}}}, "ground_state": {"method": "r²SCAN+rVV10", "program": "dft", "energy_above_hull_meV_per_atom": 10, "magnetic_order": "none"}, "notes_on_the_results": {"notes": ["By Löwdin's projections, Sb's valence shell holds 1.71 s and 4.10 p electrons. These counts move charge from anions to cations, so they compare only between sites with like neighbours, and to about 0.03 electron. In a few test crystals an s electron was worth about −19 mm/s of shift, and a p electron +1.", "The remaining notes are on the crystal's structure and ground state.", "The crystal lies 10 meV per atom above another structure of this formula, one from OQMD in space group Pmmn."]}, "run_times": {"this_property": ["r²SCAN+rVV10 single point with electric field gradients (4 atoms, 7×7×7 k-mesh): 5 s on 4 vCPUs (Intel Xeon).", "r²SCAN+rVV10 single point (4 atoms, 7×7×7 k-mesh): 3 s on 4 vCPUs (AMD EPYC).", "Together these used 32 vCPU-seconds."]}}